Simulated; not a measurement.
{"formula": "Ba2Mg2As3", "space_group": "C2/m", "property": "band gap", "method": {"name": "HSE06, without phonons or spin–orbit coupling, but for the values that name the coupling", "program": "dft"}, "notes": ["HSE06's band edges were sought on its k-mesh, at points where the ground state's bands lie at or near their edges, and where its own levels pointed to a narrower gap. So a place that symmetry doesn't fix is usually taken from those bands, and is only rough.", "Coordinates of k are in the reciprocal axes of the conventional cell."], "structure": {"cell": {"a": 17.202, "b": 4.517, "c": 12.689, "beta": 126.27}, "sites": [["Ba", "4i", 0.113, 0, 0.4607], ["Ba", "4i", 0.2294, 0, 0.8311], ["Mg", "4i", 0.0856, 0, 0.1509], ["Mg", "4i", 0.4642, 0, 0.1825], ["As", "4i", 0.109, 0, 0.9583], ["As", "4i", 0.3507, 0, 0.7058], ["As", "4i", 0.4325, 0, 0.3802]], "relaxed_in": "r²SCAN+rVV10", "starting_structure": "a calculated one, made by putting other elements into a structure from the Materials Project or the Crystallography Open Database and relaxing it with the learned potential PET-OMat"}, "values": {"band_gap_eV": 0.89, "gap_type": "indirect", "valence_top_at": "zone-boundary point k = (1, 0, 0)", "conduction_bottom_at": "near k = (0.71, 0, −0.18)", "least_direct_gap_eV": 0.95, "least_direct_gap_at": "near k = (0.57, 0, 0.02)", "band_gap_with_spin_orbit_eV": 0.89}, "ground_state": {"method": "r²SCAN+rVV10", "program": "dft", "energy_above_hull_meV_per_atom": 8, "band_gap_eV": 0.57, "magnetic_order": "none"}, "notes_on_the_results": {"notes": ["At their nearest, the two edges' k-points lie 0.22 Å⁻¹ apart.", "Spin–orbit coupling doesn't change the gap in r²SCAN on this structure, and so is taken not to change HSE06's."], "on_the_method": {"known_error": "In our tests on 27 semiconductors to which it gave under 1 eV, HSE06 missed the measured gap by 0.2 eV on average."}}, "run_times": {"this_property": ["HSE06 single point with band energies (14 atoms, 48 k-points, bands at 6 k-points): 41 s on 32 vCPUs (AMD EPYC).", "r²SCAN single point (14 atoms, 30 k-points): 13 s on 4 vCPUs (AMD EPYC).", "r²SCAN single point (14 atoms, 108 k-points): 9 s on 16 vCPUs (AMD EPYC).", "r²SCAN single point with band energies, 3 runs (14 atoms, 81 k-points): from 12 s (bands at 47 k-points) to 17 s (bands at 115 k-points) on 16 vCPUs (AMD EPYC), summing to 43 s.", "r²SCAN+SOC single point with band energies (14 atoms, 40 k-points, with a search for the band edges over many further k-points): 33 s on 16 vCPUs (AMD EPYC).", "Together these used 45 vCPU-minutes.", "Of these, the runs added for a study of the band edges with spin–orbit coupling (methods run: r²SCAN, r²SCAN+SOC) used 24 vCPU-minutes.", "A calculation may also rest on runs that weren't added for it."]}}